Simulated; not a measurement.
{"formula": "La2Cu4Zn5", "space_group": "Fmmm", "property": "orbital make-up of the electronic states", "method": {"name": "r²SCAN, with Löwdin's projections of the states", "program": "our DFT code", "known_error": "In our tests on 61 crystals, our DFT code and VASP agreed within 0.05 eV on a centre and 1 point on a share nine times in ten, but another choice of orbitals often changes a share by 10 to 60% of itself, and typically moves a centre by 0.1 eV, or by 0.3 for an early metal's d and 0.7 for a metal's p."}, "notes": ["Our DFT code projects the states on free atoms' orbitals, made orthogonal by Löwdin's method, and our own script averages over energy, so counts and shares are approximate.", "A shell's centre is the mean energy of the middle 80% of its filled states, over all its element's atoms, and its marks are the means around their 10% and 90% points. Its count includes its share of the bonds, so a formally empty shell has one too.", "In our tests against measurement (in arXiv:1505.05245 and arXiv:2007.11150), r²SCAN put the d states of Zn and Cd 1.6 to 3.2 eV too high.", "Energies are from the Fermi level, and states are counted down to −12 eV, or −17 for La 5d and Zn 3d. A shell may have gaps between its marks, so its centre is a mean and needn't be a level. Weight in a distant band can pull a mark far out, and the centre too.", "Densities of states are of both spins, and are converged to about 5%, except beside narrow peaks and in dips. Those at the Fermi level are averaged over about 0.1 eV, so beside a steep edge they take in its tail.", "The d shell of La is wide enough to take in part of the neighbours' states, so its weight in the filled states and at the Fermi level can be too high.", "The f shell of La is empty in the free atom, so its count is mixed in from other states, and its weight in the filled states and at the Fermi level depends much on the projection."], "caution": "Some of these results are doubtful; see the notes after them.", "structure": {"cell": {"a": 5.336, "b": 9.103, "c": 15.922}, "sites": [["La", "8i", 0, 0, 0.3643], ["Cu", "16m", 0, 0.1544, 0.1295], ["Zn", "4a", 0, 0, 0], ["Zn", "8e", 0.25, 0.25, 0], ["Zn", "8f", 0.25, 0.25, 0.25]], "relaxed_in": "r²SCAN", "starting_structure": "a calculated one from the Alexandria database"}, "values": {"filled_shells": {"La 5d": {"electrons_per_atom": 2.8, "centre_eV": -2.21, "lower_mark_eV": -6.0, "upper_mark_eV": -0.3}, "La 4f": {"electrons_per_atom": 0.2, "centre_eV": -1.76, "lower_mark_eV": -4.8, "upper_mark_eV": -0.2}, "Cu 3d": {"electrons_per_atom": 9.7, "centre_eV": -3.2, "lower_mark_eV": -3.9, "upper_mark_eV": -2.6}, "Zn 3d": {"electrons_per_atom": 10.0, "centre_eV": -7.43, "lower_mark_eV": -7.8, "upper_mark_eV": -7.0}}, "states_at_the_fermi_level_per_eV_per_atom": 0.43, "mean_states_per_eV_per_atom_in_ranges_from_the_fermi_level": {"−1.5 to 0 eV": 0.42, "−0.3 to 0 eV": 0.51, "0 to 0.3 eV": 0.4, "0 to 1.5 eV": 0.43}, "shares_at_the_fermi_level_percent": {"La 5d": 42, "Cu 3d": 7, "La 4f": 4, "Zn 3d": 1, "the rest": 46}, "states_at_the_fermi_level_per_eV_per_atom_of_its_element": {"La 5d": 0.98, "La 4f": 0.1, "Cu 3d": 0.081, "Zn 3d": 0.008}}, "ground_state": {"method": "r²SCAN", "program": "our DFT code", "energy_above_hull_meV_per_atom": 26, "magnetic_order": "none"}, "notes_on_the_results": {"notes": ["Within 1.5 eV of the Fermi level the density of states, per eV and atom and averaged over about 0.1 eV, is highest (0.58) at +1.25 eV. Within 1.5 eV of the Fermi level it is lowest (0.24) at −1.25 eV.", "The rest of the states lies in shells that aren't named, such as most elements' outer s, or in no orbital, as between the atoms. At the Fermi level it is so large that the named shells are a poor description. Most metals' empty p shells aren't projected on, so their neighbours' counts and shares take in part of that weight."]}, "run_times": {"this_property": ["Our DFT code, r²SCAN single point with density of states (11 atoms, 8×8×8 k-mesh, 15×15×15 k-mesh for the density of states): 56 s on 16 vCPUs (AMD EPYC)."]}}